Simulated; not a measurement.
{"formula": "Li11Nb12O36", "space_group": "P1", "property": "relaxed structure and formation energy", "method": {"name": "r²SCAN", "program": "dft", "known_error": "On oxides and halides in our tests, it missed measured formation enthalpies by 0.07 eV per atom and volumes by 1% on average. Its competing phases and elements may have used any of our builds. Put on one zero, their energies agreed within 0.13 meV per atom in nine of ten, but about one magnetic run in fifty ended in another state."}, "notes": ["DFT took every step of the relaxation. No distortion of lower symmetry was looked for, except any that an order of spins or orbitals brings, so the crystal may be unstable against one.", "The hull is built from a list of measured and predicted phases of these elements, in the same method. Most of those were relaxed by a learned potential and then loosely by DFT, which in a few left the potential's cell as it was.", "In our tests the cohesive energies of 22 transition metals missed by 0.4 eV per atom on average, and a compound carries its elements' errors in proportion.", "A label such as Li1 counts that element's sites, in the structure's order.", "The formation energy is relative to bcc Li, bcc Nb and O₂ molecules.", "Where the moments lie on non-metals, the gap in r²SCAN can be far narrower than a hybrid functional's.", "r²SCAN can choose the wrong magnetic order, or give one to a crystal that really has none."], "caution": "Some of these results are doubtful; see the notes after them.", "values": {"formation_energy_eV_per_atom": -2.751, "energy_above_hull_meV_per_atom": 29, "cohesive_energy_eV_per_atom": 6.09, "band_gap_eV": 1.08, "gap_is_direct": false, "least_direct_gap_eV": 1.15, "density_g_per_cm3": 4.6, "volume_Å3_per_atom": 10.81, "magnetic_order": "ferromagnetic", "kind_of_order_is_decided_in_this_method": false, "net_moment_μB_per_formula_unit": 1.0, "dimensions_of_bonding": 3, "is_polar": true, "nearest_neighbours_Å": {"Nb–O": 1.81, "Li–O": 1.94}, "neighbours": {"Li1, Li2, Li3, Li5, Li6, Li7, Li9, Li10 and Li11": "6 O at 2.03 to 2.32 Å [LiO₆ octahedron, uneven bonds, angles 72 to 110°]", "Li4": "6 O (3 at 1.94 to 1.98 and 3 at 2.35 to 2.55 Å) [LiO₆ octahedron, uneven bonds, angles 66 to 117°]", "Li8": "6 O at 2.01 to 2.29 Å [LiO₆ octahedron, uneven bonds, angles 74 to 110°]", "Nb1, Nb4, Nb6, Nb8, Nb9, Nb10 and Nb12": "6 O at 1.81 to 2.20 Å [NbO₆ octahedron, uneven bonds, angles 76 to 102°]", "Nb2, Nb3, Nb5, Nb7 and Nb11": "6 O (3 at 1.87 to 1.89 and 3 at 2.12 to 2.17 Å) [NbO₆ octahedron, uneven bonds, angles 79 to 101°]", "O1, O2, O4, O5, O6, O8, O9, O12, O14, O16, O17, O19, O20, O21, O22, O24, O25, O26, O27, O29, O32, O33 and O36": "2 Nb (1 at 1.86 to 1.89 and 1 at 2.11 to 2.20 Å) and 2 Li at 2.03 to 2.29 Å", "O3, O10, O23 and O31": "2 Nb at 1.89 to 2.11 Å and 2 Li at 1.98 to 2.24 Å", "O7 and O30": "2 Nb (1 at 1.81 to 1.85 and 1 at 2.13 to 2.15 Å) and 1 Li at 2.03 to 2.21 Å", "O11": "2 Nb at 1.87 and 2.10 Å (162° apart) and 2 Li at 2.32 and 2.40 Å", "O13, O28 and O35": "2 Nb at 1.90 to 2.05 Å and 1 Li at 1.94 to 2.01 Å", "O15": "2 Nb at 1.86 and 2.15 Å and 2 Li at 2.03 and 2.29 Å", "O18": "2 Nb at 1.90 and 2.09 Å and 2 Li at 2.03 and 2.35 Å", "O34": "2 Nb at 2.11 and 2.17 Å (145° apart) and 1 Li at 2.55 Å"}, "shortest_distances_of_other_pairs_Å": {"Li–Nb": 2.96, "Li–Li": 3.15, "Nb–Nb": 3.64}, "lowest_mixture_of_other_formulas": [{"formula": "LiNbO3", "space_group": "R3c", "share_of_atoms": 0.89, "formation_energy_eV_per_atom": -2.797, "structure_is_from": "the Materials Project"}, {"formula": "LiNb3O8", "space_group": "P2_1/c", "share_of_atoms": 0.102, "formation_energy_eV_per_atom": -2.864, "structure_is_from": "the Materials Project"}, {"formula": "O2", "space_group": "C2/m", "share_of_atoms": 0.009, "formation_energy_eV_per_atom": -0.028, "structure_is_from": "the Materials Project"}], "energy_above_that_mixture_meV_per_atom": 29}, "structure": {"cell": {"a": 5.169, "b": 5.494, "c": 25.488, "alpha": 86.64, "beta": 90.07, "gamma": 62.09}, "sites": [["Li", "1a", 0, 0, 0], ["Li", "1a", -0.0077, 0.005, 0.5006], ["Li", "1a", -0.0035, 1.002, 0.7509], ["Li", "1a", 0.1273, 0.7815, 0.2389], ["Li", "1a", 0.3279, 0.3345, 0.8339], ["Li", "1a", 0.3283, 0.3373, 0.5845], ["Li", "1a", 0.3366, 0.3385, 0.0834], ["Li", "1a", 0.3289, 0.3378, 0.3347], ["Li", "1a", 0.6601, 0.6698, 0.6676], ["Li", "1a", 0.6654, 0.667, 0.9177], ["Li", "1a", 0.6614, 0.6739, 0.4191], ["Nb", "1a", 0.0679, 0.9153, 0.1189], ["Nb", "1a", 0.0391, 0.9147, 0.8707], ["Nb", "1a", 0.0379, 0.9179, 0.6211], ["Nb", "1a", 0.0353, 0.9205, 0.3705], ["Nb", "1a", 0.3695, 0.2504, 0.7042], ["Nb", "1a", 0.3803, 0.247, 0.9535], ["Nb", "1a", 0.3698, 0.2531, 0.4547], ["Nb", "1a", 0.441, 0.2099, 0.2034], ["Nb", "1a", 0.7114, 0.5777, 0.2905], ["Nb", "1a", 0.7245, 0.5789, 0.0382], ["Nb", "1a", 0.7064, 0.5826, 0.7875], ["Nb", "1a", 0.7011, 0.5855, 0.5378], ["O", "1a", 0.1038, 0.5398, 0.4077], ["O", "1a", 0.1074, 0.5306, 0.9065], ["O", "1a", 0.1478, 0.3149, 0.0137], ["O", "1a", 0.1419, 0.3235, 0.5143], ["O", "1a", 0.1962, -0.0075, 0.4305], ["O", "1a", 0.1977, -0.0152, 0.9304], ["O", "1a", 0.2908, 0.0797, 0.1381], ["O", "1a", 0.2815, 0.0712, 0.6385], ["O", "1a", 0.3061, 0.74, 0.5552], ["O", "1a", 0.321, 0.7363, 0.0573], ["O", "1a", 0.3262, 0.5366, 0.1617], ["O", "1a", 0.3548, 0.5339, 0.6568], ["O", "1a", 0.4491, 0.8699, 0.2427], ["O", "1a", 0.4384, 0.866, 0.7401], ["O", "1a", 0.4804, 0.6593, 0.3495], ["O", "1a", 0.4769, 0.6535, 0.8472], ["O", "1a", 0.5302, 0.3202, 0.7639], ["O", "1a", 0.5159, 0.3462, 0.2652], ["O", "1a", 0.6152, 0.405, 0.4723], ["O", "1a", 0.6174, 0.4018, 0.9716], ["O", "1a", 0.6419, 0.0695, 0.888], ["O", "1a", 0.6421, 0.0775, 0.3884], ["O", "1a", 0.6928, 0.8642, 0.9889], ["O", "1a", 0.6875, 0.8683, 0.4902], ["O", "1a", 0.7774, 0.2013, 0.0748], ["O", "1a", 0.77, 0.2019, 0.5738], ["O", "1a", 0.8089, -0.0117, 0.6807], ["O", "1a", 0.8373, -0.0064, 0.1827], ["O", "1a", 0.8624, 0.6556, 0.5975], ["O", "1a", 0.8828, 0.6614, 0.0935], ["O", "1a", 0.9568, 0.7378, 0.3061], ["O", "1a", 0.9496, 0.7358, 0.8049], ["O", "1a", 0.9743, 0.4039, 0.7217], ["O", "1a", 1.0038, 0.3891, 0.2272], ["O", "1a", 1.0271, 0.2096, 0.3246], ["O", "1a", 1.023, 0.1985, 0.8232]], "relaxed_in": "r²SCAN", "before_relaxation": {"source": "a calculated one from the Materials Project", "space_group": "P1", "cell": {"a": 5.266, "b": 5.581, "c": 26.088, "alpha": 87.33, "beta": 89.92, "gamma": 61.85}, "sites": [["Li", "1a", 0, 0, 0], ["Li", "1a", 0.0009, 0.0026, 0.4997], ["Li", "1a", 0.0694, 0.8644, 0.7412], ["Li", "1a", 0.0726, 0.8538, 0.2418], ["Li", "1a", 0.3328, 0.3352, 0.8333], ["Li", "1a", 0.4019, 0.1977, 0.5742], ["Li", "1a", 0.4043, 0.1922, 0.0739], ["Li", "1a", 0.4076, 0.1872, 0.3237], ["Li", "1a", 0.6667, 0.6687, 0.6665], ["Li", "1a", 0.7374, 0.5309, 0.9079], ["Li", "1a", 0.739, 0.5239, 0.4068], ["Nb", "1a", 0.0247, 0.9428, 0.1214], ["Nb", "1a", 0.0282, 0.9459, 0.8718], ["Nb", "1a", 0.0289, 0.9462, 0.6212], ["Nb", "1a", 0.0331, 0.9272, 0.3711], ["Nb", "1a", 0.3618, 0.2804, 0.7049], ["Nb", "1a", 0.3635, 0.2783, 0.955], ["Nb", "1a", 0.3651, 0.2759, 0.454], ["Nb", "1a", 0.3729, 0.2648, 0.1997], ["Nb", "1a", 0.6925, 0.602, 0.2863], ["Nb", "1a", 0.695, 0.6095, 0.0388], ["Nb", "1a", 0.6949, 0.6136, 0.7882], ["Nb", "1a", 0.6975, 0.611, 0.538], ["O", "1a", 0.0854, 0.5822, 0.4111], ["O", "1a", 0.0935, 0.5727, 0.9094], ["O", "1a", 0.1274, 0.3628, 0.0148], ["O", "1a", 0.1266, 0.3626, 0.5143], ["O", "1a", 0.1611, 0.0491, 0.4305], ["O", "1a", 0.1628, 0.0452, 0.9314], ["O", "1a", 0.2561, 0.1235, 0.1402], ["O", "1a", 0.2609, 0.1118, 0.6403], ["O", "1a", 0.2984, 0.7912, 0.5569], ["O", "1a", 0.2981, 0.7996, 0.0586], ["O", "1a", 0.3015, 0.5902, 0.1623], ["O", "1a", 0.3329, 0.582, 0.6619], ["O", "1a", 0.418, 0.9176, 0.2456], ["O", "1a", 0.4256, 0.906, 0.7429], ["O", "1a", 0.4567, 0.7147, 0.3485], ["O", "1a", 0.4606, 0.6963, 0.8481], ["O", "1a", 0.4978, 0.3766, 0.7647], ["O", "1a", 0.5051, 0.3794, 0.2639], ["O", "1a", 0.5934, 0.4452, 0.4736], ["O", "1a", 0.5953, 0.4462, 0.9736], ["O", "1a", 0.6293, 0.1251, 0.8903], ["O", "1a", 0.6295, 0.1259, 0.3909], ["O", "1a", 0.6611, 0.914, 0.994], ["O", "1a", 0.6652, 0.9172, 0.4952], ["O", "1a", 0.7557, 0.2441, 0.0761], ["O", "1a", 0.7581, 0.2398, 0.576], ["O", "1a", 0.7938, 0.0296, 0.6813], ["O", "1a", 0.7963, 0.0453, 0.183], ["O", "1a", 0.8316, 0.7096, 0.5977], ["O", "1a", 0.8397, 0.7256, 0.0939], ["O", "1a", 0.9053, 0.8008, 0.3079], ["O", "1a", 0.928, 0.7783, 0.8069], ["O", "1a", 0.9628, 0.4587, 0.7236], ["O", "1a", 0.9878, 0.448, 0.2307], ["O", "1a", 0.9933, 0.2548, 0.3298], ["O", "1a", 0.999, 0.2479, 0.8285]]}}, "notes_on_the_results": {"notes": ["The crystal's relaxation moved far from the starting structure.", "Through its 6 O, each Li shares a face with 1 Nb, edges with 0 to 1 Li and 3 Nb, and corners with 1 to 6 Li (Li–O–Li 119 to 158°) and 3 Nb. Through its 6 O, each Nb shares a face with 0 to 1 Li, edges with 1 to 4 Li, and corners with 1 to 4 Li and 6 Nb (Nb–O–Nb 135 to 162°).", "Started from a learned potential's guess instead, DFT ends with 1 of the 59 atoms over 0.15 Å from the places that are given, by up to 1.05 Å for Li. That is 126 meV lower for all 59 atoms together.", "No other structure of this formula was found to lie lower.", "The magnetic order is undecided, since the lowest states are too close to rank with confidence.", "The band gap is indirect, from Γ to the zone-boundary point k = (0, 0.5, 0). Both edges of the gap belong to the minority spin. The least direct gap within one spin lies at the zone-boundary point k = (0, 0.5, 0.5). Here k is in the reciprocal axes of the conventional cell."]}, "run_times": {"relaxation_and_ground_state": ["The learned potential PET-MAD, first guess at the structure, which DFT may not use (59 atoms): 25 s on 4 vCPUs (Intel Xeon).", "r²SCAN single point, 2 runs (spin-polarised): 4 s (118 atoms, 8 k-points, light settings) and 5 s (59 atoms, 20 k-points) on one H100 GPU.", "r²SCAN single point, 21 runs: from 12 s (59 atoms, 16 k-points, light settings) to 11 min (59 atoms, 98 k-points, spin-polarised) on 16 vCPUs, summing to 55 min.", "r²SCAN single point, 11 runs (light settings): from 36 s (59 atoms, 16 k-points) to 4.2 min (118 atoms, 8 k-points, spin-polarised) on 4 vCPUs, summing to 27 min.", "r²SCAN relaxation, 6 runs (59 atoms): from 89 s (70 k-points, 3 steps) to 17 min (70 k-points, spin-polarised, 17 steps) on 16 vCPUs (AMD EPYC), summing to 31 min.", "r²SCAN relaxation (59 atoms, 20 k-points, 12 steps): 7 s on one H100 GPU.", "r²SCAN single point with band energies, 2 runs (59 atoms, 98 k-points, spin-polarised): 8 s (bands at 29 k-points) and 10 s (bands at 75 k-points) on one H100 GPU.", "Together these used 25 vCPU-hours and 35 s of an H100."]}}